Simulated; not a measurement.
{"formula": "Zr2Co3Zn", "space_group": "R-3m", "property": "magnetocrystalline anisotropy and orbital moments", "method": {"name": "r²SCAN with spin–orbit coupling, in the projected form, by second variation, summed by tetrahedra, without the spins' canting", "program": "dft", "known_error": "On 20 ferromagnetic metals in our tests, given their measured structures and orders, it had the measured easy direction for 16 and the anisotropy constant within a factor of two for 10, but another order can reverse its sign. r²SCAN has no unique form for spins that can tilt. On 60 random magnets with small cells, in the DFT code but with smearing, older PAW data and coarser k-meshes, the spin–orbit part in its multicollinear form, which we trust less, differed from the projected form's by a median of 21%, and had the other sign for 6."}, "notes": ["The anisotropy is for 0 K, and includes the dipolar energy. We haven't tested the orbital moments against measurements.", "The remaining notes are on the crystal's structure and ground state.", "r²SCAN puts the magnetic metals Cr, Fe and Co too low in energy beside many of their compounds, so one that has been made can seem unstable, most of all where that element is among its competing phases.", "r²SCAN can give a metal moments that are too large, or that the real one lacks, and can choose the wrong order."], "structure": {"cell": {"a": 4.916, "c": 12.667}, "sites": [["Zr", "6c", 0, 0, 0.3832], ["Co", "9d", 0.5, 0, 0.5], ["Zn", "3a", 0, 0, 0]], "relaxed_in": "r²SCAN", "starting_structure": "a calculated one from the Alexandria database"}, "values": {"anisotropy_constant_MJ_per_m3": -1.89, "anisotropy_energy_meV_per_magnetic_atom": -0.35, "easy_plane_at_right_angles_to": "c", "direction_is_clear_of_the_k_point_error": true, "field_that_turns_it_out_of_the_plane_T": 9.8, "spin_magnetisation_T": 0.48, "orbital_moments_μB": {"spins along c": {"Zr": -0.012, "Co": 0.065}, "spins along a": {"Zr": -0.024, "Co": 0.087}}}, "ground_state": {"method": "r²SCAN", "program": "dft", "energy_above_hull_meV_per_atom": 62, "magnetic_order": "ferromagnetic"}, "notes_on_the_results": {"notes": ["Spin–orbit coupling is added to the collinear state by second variation. In r²SCAN the spin moments within atomic spheres are Zr −0.28, Co 1.64 μB.", "The spins lie in the plane at right angles to c. Along c they cost 0.347 meV per magnetic atom more, so K = −1.89 MJ/m³, to within about 0.04 from the k-points and how they are summed.", "In meV per magnetic atom, the energy along a less that along c is made of −0.310 from spin–orbit coupling in second variation with smearing, −0.014 from removing the smearing and −0.023 from the dipolar fields between the atoms (without a sample's shape). Half the change in each element's spin–orbit energy is Zr −0.029, Co −0.266, Zn −0.014. That splits what two elements cause together equally between them, and would add up to the first part if second order were exact.", "Orbital moments are means over a site's atoms, projected on orthogonalised (Löwdin) atomic orbitals, in second variation, and positive where parallel to the atom's spin.", "As a magnet it has no easy axis, and so no magnetic hardness.", "The dipolar part is summed over the spin density of the run without spin–orbit coupling. It leaves out each atom's field on itself, taking an atom to be all the points that lie nearest to it. With touching spheres as the atoms, it would be −0.022 meV per magnetic atom, in place of −0.023.", "In its projected form, r²SCAN sees the spin density only along the direction that is being tested, so a tilt of the spins away from that direction has no exchange field. Symmetry lets the spins cant when they lie along some of these directions. The projected form leaves out the energy of that canting, which can exceed the whole anisotropy, and reverse its sign.", "The finest k-mesh has 3,456 points. The directions' energies are summed on it by tetrahedra, which have no smearing but converge more slowly with the k-mesh. The density, the spin and orbital moments and the elements' shares have a Gaussian smearing of 0.1 eV. The PAW data and the cutoff, of 561 eV, are the defaults of the DFT code."]}, "run_times": {"this_property": ["r²SCAN single point (6 atoms, 432 k-points, spin-polarised): 17 s on 4 vCPUs (Intel Xeon).", "NumPy and SciPy, dipolar sum over the spin density: 3 s on 4 vCPUs (Intel Xeon).", "r²SCAN single point with force-theorem magnetic anisotropy, continued from the converged state (6 atoms, 432 k-points, 3,456-point k-mesh for the non-self-consistent bands, spin-polarised): 1.9 min on 4 vCPUs (Intel Xeon).", "Together these used 8.9 vCPU-minutes."]}}